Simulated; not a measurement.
{"series": "Wet etching of Si(OH)₂F–OSiH₃, with no further water molecules", "what_changes": "the etchant", "about": "These values are gathered from the members' own records, and the series may have further members that aren't given here. A pair of members is compared in the methods that have both. The methods disagree on it if two put it in opposite orders, each by more than any stated margin, and it's otherwise too close to tell if one is within that margin. Signs are counted likewise. A percentage is null where the mean size is within the margin. Agreement between methods doesn't show that they're right.", "quantities": [{"quantity": "the free-energy barrier at 25 °C, in kJ/mol, as the largest rise from the separate reactants, their complex or an intermediate", "methods_and_checks": ["Each cluster is a free molecule, whose name gives the bond that breaks after a dash, or as atoms 1 and 2 of its SMILES, and one step's rate isn't a film's etch rate. The functionals' values are def2-TZVPD single points by PySCF 2.15.1, in SMD water unless another continuum is named, on B3LYP-D4's structures, which a learned potential proposed, and with B3LYP-D4's vibrations. Any CCSD(T) is Psi4 1.11's DLPNO, with MP2's correction to the basis limit and ωB97M-V's solvation. The separate reactants are the cluster alone, and the etchant with its waters, each at 1 mol/L but for water, which is pure. Every method's barrier is along the path whose top is the lowest found by ωB97M-V, though it may start from a minimum beside that path, and every method's highest free energy is on that same path, which needn't be the lowest by the other methods. These calculations missed their check against measurements. ωB97M-V's barriers are 13 kJ/mol (17%) off on average for molecules in water, and order 49 of 53 clearly different pairs rightly, but its differences are about as far off as the measured ones are large. Against films' etch rates it's 27 kJ/mol (30%) off for Si, Ge and their compounds, and 44 (54%) too low for metals' oxides. It orders only 24 of 35 clear pairs of films rightly, and wrongly makes nitride faster than silica in dilute HF, and Ge slower than Si in H₂O₂.", {"for": ["OH⁻", "H₃O⁺ (hydrolysis)", "F⁻", "HF₂⁻"], "about": "The continuum alone hydrates a small ion too weakly, so with few waters the separate reactants lie too high, by tens of kJ/mol where there are none, and the levels above them are too low. The barrier can still be much higher, with so little water to carry a proton or hydrate the group that leaves."}, {"for": ["OH⁻", "H₃O⁺ (hydrolysis)"], "about": "Water's own path also runs in such a bath, so a barrier above water's doesn't mean that this etchant slows the step."}], "members": [{"member": "water", "note": "Associative.", "ωB97M-V": 125.7, "PBE0-D3(BJ)": 121.8, "r²SCAN-D4": 116.4, "LC-ωPBE-D3(BJ)": 124.3, "CCSD(T)": 135.9, "ωB97M-V in C-PCM": 125.2}, {"member": "OH⁻", "note": "Associative.", "ωB97M-V": 53.4, "PBE0-D3(BJ)": 58.5, "r²SCAN-D4": 55.0, "LC-ωPBE-D3(BJ)": 57.9, "CCSD(T)": 57.5, "ωB97M-V in C-PCM": 49.0}, {"member": "H₃O⁺ (hydrolysis)", "note": "Associative.", "ωB97M-V": 82.8, "PBE0-D3(BJ)": 84.7, "r²SCAN-D4": 85.2, "LC-ωPBE-D3(BJ)": 84.7, "CCSD(T)": 87.0, "ωB97M-V in C-PCM": 69.5}, {"member": "HF", "note": "Associative. Its record lists a doubt.", "ωB97M-V": 94.5, "PBE0-D3(BJ)": 92.6, "r²SCAN-D4": 84.7, "LC-ωPBE-D3(BJ)": 93.8, "CCSD(T)": 104.2, "ωB97M-V in C-PCM": 97.3}, {"member": "F⁻", "note": "Associative.", "ωB97M-V": 70.4, "PBE0-D3(BJ)": 65.2, "r²SCAN-D4": 64.2, "LC-ωPBE-D3(BJ)": 74.8, "CCSD(T)": 68.3, "ωB97M-V in C-PCM": 67.7}, {"member": "HF₂⁻", "note": "Associative.", "ωB97M-V": 34.0, "PBE0-D3(BJ)": 41.0, "r²SCAN-D4": 34.7, "LC-ωPBE-D3(BJ)": 38.7, "CCSD(T)": 36.7, "ωB97M-V in C-PCM": 36.6}, {"member": "H₃PO₄", "note": "Associative.", "ωB97M-V": 59.8, "PBE0-D3(BJ)": 56.4, "r²SCAN-D4": 54.4, "LC-ωPBE-D3(BJ)": 55.7, "CCSD(T)": 67.4, "ωB97M-V in C-PCM": 58.0}], "agreement": {"margin": 4.0, "all methods": {"on_each_member's_sign": {"agree": 7, "disagree": 0}, "on_each_pair's_order": {"agree": 17, "disagree": 0, "too_close_to_tell": 4}}, "PBE0-D3(BJ) against ωB97M-V": {"on_each_member's_sign": {"agree": 7, "disagree": 0}, "on_each_pair's_order": {"agree": 20, "disagree": 0, "too_close_to_tell": 1}, "mean_difference": -0.0571, "mean_absolute_difference_as_percent_of_the_mean_size": 5.5, "mean_absolute_difference_in_changes_between_members_as_percent_of_their_mean_size": 15.8}, "r²SCAN-D4 against ωB97M-V": {"on_each_member's_sign": {"agree": 7, "disagree": 0}, "on_each_pair's_order": {"agree": 19, "disagree": 0, "too_close_to_tell": 2}, "mean_difference": -3.71, "mean_absolute_difference_as_percent_of_the_mean_size": 6.8, "mean_absolute_difference_in_changes_between_members_as_percent_of_their_mean_size": 17.2}, "LC-ωPBE-D3(BJ) against ωB97M-V": {"on_each_member's_sign": {"agree": 7, "disagree": 0}, "on_each_pair's_order": {"agree": 20, "disagree": 0, "too_close_to_tell": 1}, "mean_difference": 1.33, "mean_absolute_difference_as_percent_of_the_mean_size": 4.2, "mean_absolute_difference_in_changes_between_members_as_percent_of_their_mean_size": 11.4}, "CCSD(T) against ωB97M-V": {"on_each_member's_sign": {"agree": 7, "disagree": 0}, "on_each_pair's_order": {"agree": 20, "disagree": 0, "too_close_to_tell": 1}, "mean_difference": 5.2, "mean_absolute_difference_as_percent_of_the_mean_size": 7.8, "mean_absolute_difference_in_changes_between_members_as_percent_of_their_mean_size": 14.3}, "ωB97M-V in C-PCM against ωB97M-V": {"on_each_member's_sign": {"agree": 7, "disagree": 0}, "on_each_pair's_order": {"agree": 20, "disagree": 0, "too_close_to_tell": 1}, "mean_difference": -2.47, "mean_absolute_difference_as_percent_of_the_mean_size": 5.4, "mean_absolute_difference_in_changes_between_members_as_percent_of_their_mean_size": 17.0}}}, {"quantity": "the path's highest free energy above the separate reactants at 25 °C, in kJ/mol", "methods_and_checks": ["Each cluster is a free molecule, whose name gives the bond that breaks after a dash, or as atoms 1 and 2 of its SMILES, and one step's rate isn't a film's etch rate. The functionals' values are def2-TZVPD single points by PySCF 2.15.1, in SMD water unless another continuum is named, on B3LYP-D4's structures, which a learned potential proposed, and with B3LYP-D4's vibrations. Any CCSD(T) is Psi4 1.11's DLPNO, with MP2's correction to the basis limit and ωB97M-V's solvation. The separate reactants are the cluster alone, and the etchant with its waters, each at 1 mol/L but for water, which is pure. Every method's barrier is along the path whose top is the lowest found by ωB97M-V, though it may start from a minimum beside that path, and every method's highest free energy is on that same path, which needn't be the lowest by the other methods. These calculations missed their check against measurements. ωB97M-V's barriers are 13 kJ/mol (17%) off on average for molecules in water, and order 49 of 53 clearly different pairs rightly, but its differences are about as far off as the measured ones are large. Against films' etch rates it's 27 kJ/mol (30%) off for Si, Ge and their compounds, and 44 (54%) too low for metals' oxides. It orders only 24 of 35 clear pairs of films rightly, and wrongly makes nitride faster than silica in dilute HF, and Ge slower than Si in H₂O₂.", {"for": ["OH⁻", "H₃O⁺ (hydrolysis)", "F⁻", "HF₂⁻"], "about": "The continuum alone hydrates a small ion too weakly, so with few waters the separate reactants lie too high, by tens of kJ/mol where there are none, and the levels above them are too low. The barrier can still be much higher, with so little water to carry a proton or hydrate the group that leaves."}, {"for": ["OH⁻", "H₃O⁺ (hydrolysis)"], "about": "Water's own path also runs in such a bath, so a barrier above water's doesn't mean that this etchant slows the step."}], "members": [{"member": "water", "ωB97M-V": 125.7, "PBE0-D3(BJ)": 121.8, "r²SCAN-D4": 116.4, "LC-ωPBE-D3(BJ)": 124.3, "CCSD(T)": 135.9, "ωB97M-V in C-PCM": 125.2}, {"member": "OH⁻", "ωB97M-V": -13.1, "PBE0-D3(BJ)": -11.7, "r²SCAN-D4": -18.4, "LC-ωPBE-D3(BJ)": -7.2, "CCSD(T)": -8.9, "ωB97M-V in C-PCM": -38.6}, {"member": "H₃O⁺ (hydrolysis)", "ωB97M-V": 82.8, "PBE0-D3(BJ)": 84.6, "r²SCAN-D4": 85.2, "LC-ωPBE-D3(BJ)": 84.7, "CCSD(T)": 87.0, "ωB97M-V in C-PCM": 69.5}, {"member": "HF", "ωB97M-V": 94.5, "PBE0-D3(BJ)": 92.6, "r²SCAN-D4": 83.1, "LC-ωPBE-D3(BJ)": 93.8, "CCSD(T)": 104.2, "ωB97M-V in C-PCM": 97.3}, {"member": "F⁻", "ωB97M-V": -10.1, "PBE0-D3(BJ)": -10.3, "r²SCAN-D4": -23.1, "LC-ωPBE-D3(BJ)": 2.7, "CCSD(T)": -14.0, "ωB97M-V in C-PCM": -8.1}, {"member": "HF₂⁻", "ωB97M-V": 23.4, "PBE0-D3(BJ)": 28.1, "r²SCAN-D4": 15.6, "LC-ωPBE-D3(BJ)": 33.2, "CCSD(T)": 25.0, "ωB97M-V in C-PCM": 25.6}, {"member": "H₃PO₄", "ωB97M-V": 59.8, "PBE0-D3(BJ)": 56.4, "r²SCAN-D4": 54.4, "LC-ωPBE-D3(BJ)": 55.7, "CCSD(T)": 67.4, "ωB97M-V in C-PCM": 58.0}], "agreement": {"margin": 4.0, "all methods": {"on_each_member's_sign": {"agree": 6, "disagree": 0, "too_close_to_tell": 1}, "on_each_pair's_order": {"agree": 19, "disagree": 1, "too_close_to_tell": 1}}, "PBE0-D3(BJ) against ωB97M-V": {"on_each_member's_sign": {"agree": 7, "disagree": 0}, "on_each_pair's_order": {"agree": 20, "disagree": 0, "too_close_to_tell": 1}, "mean_difference": -0.214, "mean_absolute_difference_as_percent_of_the_mean_size": 4.2, "mean_absolute_difference_in_changes_between_members_as_percent_of_their_mean_size": 5.8}, "r²SCAN-D4 against ωB97M-V": {"on_each_member's_sign": {"agree": 7, "disagree": 0}, "on_each_pair's_order": {"agree": 19, "disagree": 0, "too_close_to_tell": 2}, "mean_difference": -7.11, "mean_absolute_difference_as_percent_of_the_mean_size": 13.3, "mean_absolute_difference_in_changes_between_members_as_percent_of_their_mean_size": 9.1}, "LC-ωPBE-D3(BJ) against ωB97M-V": {"on_each_member's_sign": {"agree": 6, "disagree": 0, "too_close_to_tell": 1}, "on_each_pair's_order": {"agree": 20, "disagree": 0, "too_close_to_tell": 1}, "mean_difference": 3.46, "mean_absolute_difference_as_percent_of_the_mean_size": 8.9, "mean_absolute_difference_in_changes_between_members_as_percent_of_their_mean_size": 11.6}, "CCSD(T) against ωB97M-V": {"on_each_member's_sign": {"agree": 7, "disagree": 0}, "on_each_pair's_order": {"agree": 20, "disagree": 0, "too_close_to_tell": 1}, "mean_difference": 4.8, "mean_absolute_difference_as_percent_of_the_mean_size": 10.1, "mean_absolute_difference_in_changes_between_members_as_percent_of_their_mean_size": 9.0}, "ωB97M-V in C-PCM against ωB97M-V": {"on_each_member's_sign": {"agree": 7, "disagree": 0}, "on_each_pair's_order": {"agree": 20, "disagree": 0, "too_close_to_tell": 1}, "mean_difference": -4.87, "mean_absolute_difference_as_percent_of_the_mean_size": 11.7, "mean_absolute_difference_in_changes_between_members_as_percent_of_their_mean_size": 17.5}}}, {"quantity": "the free energy of the whole reaction with the neutral reagent, between separate molecules with no explicit water at 25 °C, in kJ/mol", "methods_and_checks": ["Each cluster is a free molecule, whose name gives the bond that breaks after a dash, or as atoms 1 and 2 of its SMILES, and one step's rate isn't a film's etch rate. The functionals' values are def2-TZVPD single points by PySCF 2.15.1, in SMD water unless another continuum is named, on B3LYP-D4's structures, which a learned potential proposed, and with B3LYP-D4's vibrations. Any CCSD(T) is Psi4 1.11's DLPNO, with MP2's correction to the basis limit and ωB97M-V's solvation. The separate reactants are the cluster alone, and the etchant with its waters, each at 1 mol/L but for water, which is pure.", "Against eight measured equilibria, ωB97M-V's net reactions are 28 kJ/mol (109%) too favourable for the four in which HF replaces a borate's OH, and 6 (47%) off on average for the rest.", {"for": ["HF"], "about": "Against the NBS tables (Wagman et al., J. Phys. Chem. Ref. Data 11, Suppl. 2, 1982), ωB97M-V in SMD hydrates a lone HF 14 kJ/mol (43%) too weakly, and a water 4 kJ/mol (16%) too strongly, which by itself makes the side with HF too high."}], "members": [{"member": "water", "ωB97M-V": 3.5, "PBE0-D3(BJ)": 3.8, "r²SCAN-D4": 2.5, "LC-ωPBE-D3(BJ)": 5.3, "CCSD(T)": 6.0, "ωB97M-V in C-PCM": 4.3}, {"member": "HF", "ωB97M-V": -25.3, "PBE0-D3(BJ)": -23.9, "r²SCAN-D4": -28.9, "LC-ωPBE-D3(BJ)": -22.0, "CCSD(T)": -24.2, "ωB97M-V in C-PCM": -21.9}, {"member": "H₃PO₄", "ωB97M-V": 17.0, "PBE0-D3(BJ)": 16.9, "r²SCAN-D4": 16.9, "LC-ωPBE-D3(BJ)": 16.7, "CCSD(T)": 17.7, "ωB97M-V in C-PCM": 18.8}], "agreement": {"margin": 4.0, "all methods": {"on_each_member's_sign": {"agree": 2, "disagree": 0, "too_close_to_tell": 1}, "on_each_pair's_order": {"agree": 3, "disagree": 0}}, "PBE0-D3(BJ) against ωB97M-V": {"on_each_member's_sign": {"agree": 2, "disagree": 0, "too_close_to_tell": 1}, "on_each_pair's_order": {"agree": 3, "disagree": 0}, "mean_difference": 0.533, "mean_absolute_difference_as_percent_of_the_mean_size": 3.9, "mean_absolute_difference_in_changes_between_members_as_percent_of_their_mean_size": 3.5}, "r²SCAN-D4 against ωB97M-V": {"on_each_member's_sign": {"agree": 2, "disagree": 0, "too_close_to_tell": 1}, "on_each_pair's_order": {"agree": 3, "disagree": 0}, "mean_difference": -1.57, "mean_absolute_difference_as_percent_of_the_mean_size": 10.3, "mean_absolute_difference_in_changes_between_members_as_percent_of_their_mean_size": 8.3}, "LC-ωPBE-D3(BJ) against ωB97M-V": {"on_each_member's_sign": {"agree": 2, "disagree": 0, "too_close_to_tell": 1}, "on_each_pair's_order": {"agree": 3, "disagree": 0}, "mean_difference": 1.6, "mean_absolute_difference_as_percent_of_the_mean_size": 11.8, "mean_absolute_difference_in_changes_between_members_as_percent_of_their_mean_size": 8.5}, "CCSD(T) against ωB97M-V": {"on_each_member's_sign": {"agree": 2, "disagree": 0, "too_close_to_tell": 1}, "on_each_pair's_order": {"agree": 3, "disagree": 0}, "mean_difference": 1.43, "mean_absolute_difference_as_percent_of_the_mean_size": 9.4, "mean_absolute_difference_in_changes_between_members_as_percent_of_their_mean_size": 4.3}, "ωB97M-V in C-PCM against ωB97M-V": {"on_each_member's_sign": {"agree": 2, "disagree": 0, "too_close_to_tell": 1}, "on_each_pair's_order": {"agree": 3, "disagree": 0}, "mean_difference": 2.0, "mean_absolute_difference_as_percent_of_the_mean_size": 13.1, "mean_absolute_difference_in_changes_between_members_as_percent_of_their_mean_size": 6.1}}}]}